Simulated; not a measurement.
{"molecule": "CoH2F", "what": "The cross section and rate for the ionisation of fluorodihydridocobalt by electrons, with its polarisability, in the gas", "formula": "H2CoF", "about": "Each species is calculated as one molecule in vacuum, in its lowest form found. Molecules are chosen to fill series, and some have never been made.", "series": ["The ions of MH2F, in the gas", "The ions of CoHₙF, in the gas", "The ions of CoH₃₋ₙFₙ, in the gas"], "method": {"structure": "The lowest form found of the neutral, a singlet, from starts that the learned potential OrbMol-v2 proposed. It was relaxed in ωB97X-D3(BJ), in PySCF.", "cross_section": "The binary-encounter-Bethe (BEB) model of Kim and Rudd (Phys. Rev. A 50, 3954), a formula with no fitted constant, on the binding and kinetic energies of Hartree–Fock orbitals from PySCF 2.15.1. Those are in def2-TZVP. The level with the largest share (58%) of the orbital that ωB97X-D3(BJ)'s ion lacks is moved to ωB97M-V's vertical ionisation energy, as is any that lies above that, and the others keep Hartree–Fock's energies, which are often too deep. The rates depend strongly on those levels, so they're rougher than the peak. It's the total over all the ions that a collision gives, but leaves out excitation followed by autoionisation. Orbitals of like energies are listed together. Atoms beyond Ne have that basis uncontracted, and SBKJC core potentials, after Huo and Kim (Chem. Phys. Lett. 319, 576). Ionisation from those cores is left out.", "on_G₀W₀'s_levels": "The same sum, on ωB97X-D3(BJ)'s orbitals in that basis, with their binding energies from PySCF's G₀W₀ (density-fitted, by analytic continuation), and with no level moved. Each estimates a band of the photoelectron spectrum, without spin–orbit coupling, though beyond about 20 eV a real band often breaks up into satellites. Levels that DFT puts deeper than 40 eV only keep DFT's energies, and are marked so. A level's make-up is Löwdin's, in the free atoms' orbitals.", "dipole_and_polarisability": "ωB97M-V without its VV10 term, in PySCF, with all electrons in x2c-TZVPPall and diffuse functions. The polarisability is the electronic part alone, from the dipole in small static fields."}, "checks_against_measurements": ["On 1 measured peak cross section of a transition metal's compound, BEB on Hartree–Fock's levels is off by 0.30 Å² (2.0%), but that is too few to judge. BEB on G₀W₀'s levels is off by 9.7%.", "The rates, and the cross sections away from the peak, aren't checked.", "On 23 measured first photoelectron bands of transition metals' compounds (mostly closed shells), G₀W₀ is off by a mean of 0.25 eV (2.6%) and at most 0.7 eV, which passes the limit of 5% that was set beforehand. Their deeper levels aren't checked.", "On 16 measured polarisabilities (of hydrides, halides, three metallocenes and OsO4), ωB97M-V is off by a mean of 0.31 Å³ (3.6%), which passes the limit of 6% that was set beforehand, as do its trends. It had no case like this one, so this counts as unchecked."], "doubts": ["Some of these results are doubtful; see the notes after them."], "vertical_ionisation_energy_eV": {"ωB97M-V": 10.11, "PBE0-D3(BJ)": 9.83, "r²SCAN-D4": 9.69, "B2GP-PLYP-D3(BJ)": 10.73, "CCSD(T)": 10.06}, "Hartree–Fock_orbitals_[binding_eV,kinetic_eV,electrons]": [[12.9, 90.6, 2], [13.5, 34.7, 2], [14.8, 109.6, 4], [16.2, 89.1, 2], [17.0, 215.3, 2], [18.3, 192.3, 2, "moved to the ionisation energy"], [18.7, 181.5, 2], [40.2, 105.9, 2], [83.1, 115.4, 6], [126.4, 60.7, 2], [712.9, 1013.4, 2]], "BEB_cross_section_Å²": {"12 eV": 0.0626, "15 eV": 0.337, "20 eV": 1.31, "30 eV": 2.86, "50 eV": 4.35, "70 eV": 4.93, "100 eV": 5.18, "200 eV": 4.77, "500 eV": 3.26, "1000 eV": 2.12}, "its_peak": {"eV": 109, "Å²": 5.19}, "BEB_rate_coefficient_for_Maxwellian_electrons_m³_per_s": {"kT = 2 eV": {"value": 5.5e-17, "with_the_methods'_highest_and_lowest_ionisation_energies": [4.6e-17, 6.3e-17]}, "kT = 3 eV": {"value": 5.7e-16, "with_the_methods'_highest_and_lowest_ionisation_energies": [5.2e-16, 6.1e-16]}, "kT = 5 eV": {"value": 4.6e-15, "with_the_methods'_highest_and_lowest_ionisation_energies": [4.3e-15, 4.7e-15]}, "kT = 10 eV": {"value": 2.8e-14, "with_the_methods'_highest_and_lowest_ionisation_energies": [2.7e-14, 2.9e-14]}}, "on_G₀W₀'s_levels": {"G₀W₀_levels_[binding_eV,kinetic_eV,electrons,make-up]": [[10.6, 180.2, 2, "67% Co 3d, 26% F 2p"], [10.6, 199.3, 4, "87% Co 3d"], [12.2, 110.5, 2, "56% Co 3d, 42% H 1s"], [13.4, 40.8, 2, "65% H 1s"], [14.0, 104.6, 4, "74% F 2p, 24% Co 3d"], [14.9, 100.9, 2, "76% F 2p"], [34.8, 107.9, 2, "94% F 2s"], [69.7, 114.3, 6, "99% Co 3p", "DFT's"], [107.7, 60.2, 2, "98% Co 3s", "DFT's"], [672.2, 1012.9, 2, "100% F 1s", "DFT's"]], "BEB_cross_section_Å²": {"12 eV": 0.128, "15 eV": 0.651, "20 eV": 1.88, "30 eV": 3.6, "50 eV": 5.24, "70 eV": 5.87, "100 eV": 6.16, "200 eV": 5.67, "500 eV": 3.87, "1000 eV": 2.52}, "its_peak": {"eV": 109, "Å²": 6.17}, "BEB_rate_coefficient_for_Maxwellian_electrons_m³_per_s": {"kT = 2 eV": 9.7e-17, "kT = 3 eV": 9.1e-16, "kT = 5 eV": 6.5e-15, "kT = 10 eV": 3.6e-14}, "agreement": "Its first level, at 10.54 eV, is 4% above ωB97M-V's vertical ionisation energy without its spin–orbit shift. Its peak is 19% above that on Hartree–Fock's levels, and its rate at kT = 3 eV is 60% above theirs."}, "in_ωB97M-V": {"dipole_moment_D": 3.54, "mean_polarisability_Å³": 4.5}, "atoms_in_ωB97X-D3(BJ)_Å": "Co 0.000 0.000 0.000; H -0.336 1.187 -0.710; H -0.708 0.704 1.014; F 1.647 0.141 0.397", "notes_on_the_results": {"doubts": ["The double hybrid lies 0.62 eV outside the other functionals' range for the vertical ionisation energy. Either side may be wrong, as where one determinant describes a species badly.", "The methods disagree on the spin of CoH2F: the quintet is lower in PBE0-D3(BJ), by up to 0.18 eV. The relaxed CoH2F is taken as the singlet in every method.", "One start of CoH2F rearranged or fell apart, and ended 1.8 eV lower in the search's def2-SVP. The values are for the intact form.", "In ωB97M-V, CoH2F⁺ at the neutral's structure is a mixture of spins (⟨S²⟩ is 0.92, against 0.75 for a pure doublet), and no energy is corrected for that."]}, "run_times": ["ωB97X-D3(BJ) relaxations of a neutral species, with its vibrations, and its single points in four functionals and with spin–orbit coupling, and its ions at that structure, its Hartree–Fock orbitals and its dipole in small fields, in PySCF (4 atoms): 710 s on 4 vCPUs (AMD EPYC).", "ωB97X-D3(BJ) single points of a neutral and its cation, with the neutral's Hartree–Fock orbitals and G0W0 levels, in PySCF (4 atoms): 34 s on 4 vCPUs (AMD EPYC)."]}